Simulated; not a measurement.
{"property": "capture of carriers at a defect's level", "host": "monoclinic HfO₂", "formula": "HfO2", "space_group": "P2_1/c", "defect": "Al on a site of Hf next to an interstitial H", "symbol": "Al_Hf–H_i", "level": "(+1/0)", "series": ["Capture at the levels of Al_Hf–H_i in monoclinic HfO₂", "Capture at the (+1/0) level of Al_Hf in monoclinic HfO₂, alone and with a neighbouring defect", "Capture at the (+1/0) level of H_i in monoclinic HfO₂, alone and with a neighbouring defect"], "method": "Every value is calculated by DFT, and not measured, in our plane-wave PAW DFT code. Each is under its method's name: the screened hybrid HSE06; DD-r²SCAN, which is r²SCAN with a share of 1/ε∞ = 0.22 of unscreened exact exchange; the middle-range hybrid HISS; or plain r²SCAN, whose gap is too narrow. The cell has 144 sites, on r²SCAN's lattice, with one mean-value k-point and smooth cutoffs centred on 510 eV (HSE06 and HISS) and 540 eV (DD-r²SCAN and r²SCAN). Each charge's start came from a search of many sites, shapes and spins in r²SCAN and HSE06, on an earlier build. HSE06 relaxed those starts. To find two states that a downhill path joins, one charge's structure is then given the other charge and relaxed. Each method relaxed both states at those spins, and followed each along the line through the minima, with closed shells kept unpolarised. Lower electronic states were searched for at both minima's structures, and not at the other points. The points take a looser SCF tolerance than the default, which moved a test's energy by under 0.2 meV. Where the carrier leaves its orbital on the defect, the difference of the two curves is extended as a straight line. Levels have Kumagai and Oba's correction (Phys. Rev. B 89, 195205), and count from that method's own band edges. The ions beyond the cell are added, as a second vibration that a point charge displaces, to the relaxation energies, Huang–Rhys factors, light, barriers and cross-sections. Cross-sections follow Alkauskas, Yan and Van de Walle (Phys. Rev. B 90, 075202), on each method's anharmonic curves. All take HSE06's electron–phonon coupling with the bands within 26 meV of the edge, uncorrected for the cell's charge, and a point charge's Sommerfeld factor at HSE06's harmonic mean mass. That analysis is by our own code. There is no spin–orbit coupling, dispersion term, vibrational entropy or narrowing of the gap by vibrations.", "lab_check": {"result": "This kind missed most of the marks that were set before it was compared with measurements. Only its levels passed. The figures are HSE06's, mostly for Si, Ge and GaN, and no gate oxide or silicon nitride was checked.", "levels": "Passed in HSE06 and DD-r²SCAN, and missed in the other two. 55 of 57 were found, and missed by 0.13 eV on average (10% of the gap), and by up to 0.67. DD-r²SCAN's missed by 0.13, HISS's by 0.18 and r²SCAN's by 0.28. Differences within a host missed by 0.14 eV, which is 90% of their mean size, though those over 0.2 eV had the right sign in 93% of pairs. The only three in oxides (Ga₂O₃ and ZnO) were all about 0.4 eV too shallow (34 to 71% of their depth). HSE06's gaps of GaN and AlN are 8% too narrow, and the other hybrids' 5 to 16% too wide. Oxides' gaps may be further off.", "relaxation_energies": "Missed. 20 were too large by 0.17 eV on average (53% of the measured mean), as an offset and not a factor, and the other hybrids' were larger still. In GaN about 0.07 eV of that comes from how the measured ones are defined. Changes within a host were good to 28%, and those over 0.1 eV had the right sign in 96% of pairs. Ten phonon energies were 37% too low, largely as they leave out the ions beyond the cell.", "light": "Missed. All 16 energies were too low, by 0.45 eV on average (17%; DD-r²SCAN's missed by 12% and HISS's by 11%) and by up to 1.3 in ZnO, though changes over 0.2 eV within a host all had the right sign. Ten widths in GaN were within 11% on average, but their order was unreliable.", "cross_sections": "Missed badly. 30 of 44 got a value. The 16 that release under three times their relaxation energy were off by a median factor of 10, and by up to 10⁵. The other 14 were off by a median factor of about 6,000, and by up to 10¹⁰ or more, nearly all too low, as were all 7 at attractive centres.", "barriers": "Missed. The cross-sections' own had a value for only 11, which missed by 0.02 eV on average, or as much as their size. Of the 16 classical barriers on the curves, 8 were under 0.1 eV, and the rest were 0.12 to 2.3 eV. So a high barrier or a small cross-section here doesn't show that the real capture is slow."}, "known_error": "A random sample, of 69 levels of 25 defects, was repeated in HSE06 in a cell about twice as large, at one k-point. In gaps over 2 eV the levels moved by 0.3% of the gap on average, the relaxation energies by 1.5% of their mean and the barriers by 5% of theirs. In narrower gaps those were 1.3%, 7% and 27%, the last mostly in a few cases. Cross-sections typically moved under twofold, but at worst by over 10⁵ (in Ge). By the later, fuller set of those repeats, about one in nine distances between the minima, and one in seven Huang–Rhys factors, moved by 10% or more. Searching 26 crossings in all coordinates changed their barriers by about 20% of their mean, and lowered 5 by over 0.1 eV. In a small cell, VASP's HSE06 repeated 172 sums of the two relaxation energies to 0.3% of their mean in the wider gaps, and to 0.5% in the narrower. In one more it ended in another electronic state, and was 55% higher. A barrier that rests on an extended curve is rough. Searching 61 defects again, with three times the random moves, found a lower state at 7 of their 183 stable charges (4%).", "definitions": "Q is the mass-weighted distance along the straight line from the higher charge's minimum (x = 0) to the lower's (x = 1). A charge's relaxation energy is its energy at the other's structure above its own minimum. Its phonon energy is from the cell's curvature along Q about that minimum, and its Huang–Rhys factor counts the phonons in its relaxation. A barrier on the curves is the least classical energy at which the two states meet, with the carrier at its band's edge. Tunnelling or a crossing off the line can make a real activation energy far lower, and a repulsive centre's field adds to it. Marcus's is (released − λ)²/4λ, for the mean relaxation energy λ, where the two are within twofold. A capture is inverted if it releases more than the final charge's relaxation energy. Light's energies are vertical ones, between the level and that band's edge. They're given where they lie in the gap and both charges keep the carrier on the defect, and don't show that it glows. A width is at half height, for a Gaussian. It takes one vibration along the line for all those in the cell, and so is narrower than they would give wherever soft and stiff ones both take part. A cross-section is for direct capture by many phonons alone, into one final structure, and is the coefficient over √(3kT/m), with the density-of-states mass. It leaves out capture through excited or hydrogen-like states, other vibrations, Auger capture and light, so a real one can be far larger. The carrier is taken to be in its band, though many oxides trap holes by themselves. A host's atom between the sites, with an empty site beside it, has sometimes just swung aside by about 1 Å, with its bonds whole. A small v is a vacancy.", "notes_with_values_in_HSE06_unless_they_name_another_method": ["In this host HSE06 traps a hole with no defect, about 0.11 eV from its band's edge. So a defect binds one only by as much as its level is deeper than that.", "Some of these results are doubtful; see the notes after them."], "band_gap_eV": {"HSE06": 5.72, "DD-r²SCAN": 6.58, "HISS": 6.58, "r²SCAN": 4.59}, "level_above_valence_band_eV": {"HSE06": 0.49, "DD-r²SCAN": 0.96, "HISS": 0.95, "r²SCAN": -0.08}, "distance_between_the_minima_u½Å": {"HSE06": 2.95, "DD-r²SCAN": 3.08, "HISS": 3.19, "r²SCAN": 2.39}, "longest_move_of_an_atom_Å": {"HSE06": 0.17, "DD-r²SCAN": 0.15, "HISS": 0.14, "r²SCAN": 0.14}, "part_of_each_relaxation_energy_from_ions_beyond_the_cell_eV": 0.28, "states": [{"charge": 1, "net_spin_μB": 1, "structure_in_HSE06": "One Al lies 0.43 Å from a 7-fold site of Hf, with 6 O at 1.87 to 2.17 Å and 1 H at 2.24 Å. One H lies between the sites, with 1 O at 0.97 Å. Those two atoms are 2.24 Å apart.", "relaxation_is_a_rough_one_from_an_extended_curve_in": "HSE06, DD-r²SCAN and r²SCAN", "relaxation_energy_eV": {"HSE06": 0.99, "DD-r²SCAN": 1.17, "HISS": 1.28, "r²SCAN": 0.74}, "phonon_energy_meV": {"HSE06": 28, "DD-r²SCAN": 28, "HISS": 29, "r²SCAN": 23}, "Huang_Rhys_factor": {"HSE06": 29.0, "DD-r²SCAN": 35.0, "HISS": 38.0, "r²SCAN": 24.0}}, {"charge": 0, "net_spin_μB": 0, "structure_in_HSE06": "One Al lies 0.42 Å from a 7-fold site of Hf, with 6 O at 1.87 to 2.18 Å and 1 H at 2.24 Å. One H lies between the sites, with 1 O at 0.97 Å. Those two atoms are 2.24 Å apart.", "relaxation_energy_eV": {"HSE06": 1.26, "DD-r²SCAN": 1.34, "HISS": 1.42, "r²SCAN": 0.95}, "phonon_energy_meV": {"HSE06": 32, "DD-r²SCAN": 32, "HISS": 32, "r²SCAN": 32}, "Huang_Rhys_factor": {"HSE06": 35.0, "DD-r²SCAN": 37.0, "HISS": 39.0, "r²SCAN": 24.0}}], "electron_capture": {"reaction": "Al_Hf–H_i(+1) + e⁻ → Al_Hf–H_i(0)", "centre": "attractive", "energy_released_eV": {"HSE06": 5.23, "DD-r²SCAN": 5.62, "HISS": 5.62, "r²SCAN": 4.67}, "barrier_on_the_curves_eV": {"HSE06": "over 2.5", "DD-r²SCAN": "over 2.5", "HISS": "over 2.5", "r²SCAN": "over 2.5"}, "Marcus's_barrier_eV": {"HSE06": "over 2.5", "DD-r²SCAN": "over 2.5", "HISS": "over 2.5", "r²SCAN": "over 2.5"}, "emitted_light_eV": {"HSE06": 3.97, "DD-r²SCAN": 4.28, "HISS": 4.2, "r²SCAN": 3.72}, "its_width_at_0_K_eV": {"HSE06": 0.55, "DD-r²SCAN": 0.56, "HISS": 0.57, "r²SCAN": 0.53}, "doubts_on_the_cross_section": "In HSE06 the capture releases over three times its relaxation energy, where one vibration gives far too little, and other routes usually take over. The coupling along the line is very weak, as it is where symmetry forbids it, so other vibrations, or a band just past the edge, may carry the capture. An attractive centre often captures much faster through its hydrogen-like states.", "direct_multiphonon_cross_section_at_300_K_cm²": {"HSE06": "under 1e-24", "DD-r²SCAN": "under 1e-24", "HISS": "under 1e-24", "r²SCAN": "under 1e-24"}, "in_HSE06": {"coupling_eV_per_u½Å": 0.0035, "coupling_taken_at": "Al_Hf–H_i(+1)", "Sommerfeld_factor_at_300_K": 10.0}}, "hole_capture": {"reaction": "Al_Hf–H_i(0) + h⁺ → Al_Hf–H_i(+1)", "centre": "neutral", "energy_released_eV": {"HSE06": 0.49, "DD-r²SCAN": 0.96, "HISS": 0.95, "r²SCAN": -0.08}, "barrier_rests_on_an_extended_curve_in": "HSE06, DD-r²SCAN and r²SCAN", "barrier_on_the_curves_eV": {"HSE06": 0.08, "DD-r²SCAN": 0.01, "HISS": 0.03}, "Marcus's_barrier_eV": {"HSE06": 0.09, "DD-r²SCAN": 0.02, "HISS": 0.03, "r²SCAN": 0.25}, "absorbed_light_that_frees_the_carrier_eV": {"HSE06": 1.75, "DD-r²SCAN": 2.3, "HISS": 2.37, "r²SCAN": 0.87}, "direct_multiphonon_cross_section_at_300_K_cm²": {"HSE06": 4.4e-16, "DD-r²SCAN": 5.4e-15, "HISS": 3.3e-15, "r²SCAN": 4.4e-19}, "its_range_among_the_hybrids_in_decades": 1.1, "in_HSE06": {"coupling_eV_per_u½Å": 0.015, "coupling_taken_at": "Al_Hf–H_i(+1)", "Sommerfeld_factor_at_300_K": 1.0, "coefficient_at_300_K_cm³_per_s": 2.9e-09, "cross_section_cm²": {"150 K": 2.6e-16, "450 K": 6e-16}, "its_activation_energy_near_300_K_eV": 0.02}}, "agreement_between_methods": {"the_level_lies": {"in the gap's lower half": "HSE06, DD-r²SCAN and HISS", "outside the gap": "r²SCAN"}, "the_lower_barrier_on_the_curves_is": {"the hole's": "HSE06, DD-r²SCAN, HISS and r²SCAN"}, "the_electron's_capture_is": {"inverted": "HSE06, DD-r²SCAN, HISS and r²SCAN"}, "the_hole's_capture_is": {"not inverted": "HSE06, DD-r²SCAN, HISS and r²SCAN"}, "range_of_λ_among_the_hybrids_as_percent_of_its_mean": 18}, "atoms_in_HSE06": {"orbital_that_takes_the_carrier": "By Löwdin's projections at x = 0.5 and one k-point, which can make like atoms differ, it has 58% on O10 (mostly p), 10% on O6 (mostly p) and 10% on O11 (mostly p), and 4% on the half of the atoms that is furthest from the defect.", "bonds_and_near_distances_that_change_most_Å_from_+1_to_0": ["Hf5–O6 2.613 → 2.404", "O10–Hf2 2.200 → 2.048", "O10–Hf3 2.199 → 2.111", "Hf3–O12 2.032 → 2.101", "Hf4–O10 2.128 → 2.060", "O13–Hf4 2.113 → 2.179"], "columns": "atom | place at x = 0, in Å from the defect's middle | move to x = 1, in Å | moments at x = 0 and 1, in μB | Bader charges likewise", "nearest_atoms": ["Al1 | 0.80 -0.36 -0.70 | 0.00 -0.01 0.03 | 0.00 0.00 | 2.59 2.59", "H1 | -0.80 0.36 0.70 | -0.08 -0.01 -0.06 | 0.00 0.00 | 0.59 0.59", "O1 | -0.31 1.15 0.40 | -0.07 0.00 -0.03 | 0.01 0.00 | -1.36 -1.37", "O2 | -0.87 -1.21 -0.64 | -0.01 -0.01 0.00 | 0.00 0.00 | -1.47 -1.47", "O3 | 1.82 -1.69 -1.57 | 0.00 0.00 0.00 | 0.00 0.00 | -1.49 -1.49", "O4 | 0.07 0.46 -2.24 | -0.01 0.00 0.01 | 0.00 0.00 | -1.45 -1.44", "O5 | 2.25 0.89 -1.18 | 0.00 -0.02 -0.03 | 0.02 0.00 | -1.48 -1.49", "O6 | 1.49 -1.26 0.93 | -0.05 -0.17 0.02 | 0.11 0.00 | -1.43 -1.48", "O7 | -0.84 0.55 3.00 | 0.00 -0.01 0.01 | 0.00 0.00 | -1.36 -1.36", "O8 | -3.16 0.92 1.30 | -0.01 0.00 0.00 | 0.00 0.00 | -1.41 -1.42", "Hf1 | -2.16 2.49 0.07 | 0.01 0.01 0.01 | 0.00 0.00 | 2.77 2.76", "Hf2 | 0.34 2.07 2.35 | 0.06 -0.04 -0.02 | 0.01 0.00 | 2.78 2.77", "O9 | -1.36 -2.02 1.97 | -0.01 -0.01 0.00 | 0.00 0.00 | -1.36 -1.36", "O10 | 2.10 1.07 1.49 | -0.08 0.03 0.00 | 0.70 0.00 | -0.89 -1.36", "Hf3 | 3.01 2.45 0.05 | -0.05 -0.06 0.07 | 0.00 0.00 | 2.77 2.78", "Hf4 | 2.59 -0.59 2.73 | -0.04 0.08 -0.07 | 0.00 0.00 | 2.77 2.77", "Hf5 | 0.30 -3.15 2.28 | 0.04 0.04 -0.03 | 0.00 0.00 | 2.75 2.77", "O11 | 3.70 3.07 1.99 | 0.08 0.10 -0.02 | 0.08 0.00 | -1.32 -1.35", "O12 | 4.18 3.97 -0.63 | -0.01 -0.03 0.00 | 0.00 0.00 | -1.36 -1.37", "O13 | 3.32 -1.24 4.61 | -0.01 0.02 -0.03 | 0.00 0.00 | -1.36 -1.36"]}, "curves_in_HSE06": {"columns": "x | Q in u½Å | the cell's energy in eV above its own minimum, of Al_Hf–H_i(+1) | of Al_Hf–H_i(0). Brackets mark a point that the curve leaves out, as one charge's electrons are changing their state there or before it, and a dash one that wasn't obtained.", "points": ["-1.77 | -5.22 | 2.600 | 6.957", "-1.30 | -3.84 | 1.401 | 4.896", "-0.85 | -2.52 | 0.602 | 3.242", "-0.42 | -1.24 | 0.145 | 1.940", "0.00 | 0.00 | 0.000 | 0.980", "0.25 | 0.74 | 0.050 | 0.558", "0.50 | 1.48 | 0.195 | 0.252", "0.75 | 2.21 | 0.414 | 0.064", "1.00 | 2.95 | (0.513) | 0.000", "1.37 | 4.05 | (0.654) | 0.147", "1.75 | 5.16 | (1.097) | 0.611", "2.12 | 6.26 | (1.872) | 1.413", "2.50 | 7.38 | (3.045) | 2.618"]}, "host_crystal": {"primitive_cell_Å": ["5.1136 0.0000 -0.0068", "0.0000 5.1816 0.0000", "-0.8647 0.0000 5.2237"], "supercell_matrix": [[-1, 2, -1], [1, 2, 1], [2, -1, -1]], "nearest_image_Å": 12.4, "means_over_directions_in_r²SCAN": {"optical_permittivity": 4.55, "static_permittivity": 17.6, "mean_longitudinal_optical_phonon_meV": 83}, "masses_of_one_band_and_valley_in_HSE06": {"electron": {"density_of_states": 1.6, "harmonic_mean": 1.3}, "hole": {"density_of_states": 3.1, "harmonic_mean": 2.7}}}, "notes_on_the_results": {"notes_with_values_in_HSE06_unless_they_name_another_method": ["The search for starts, in HSE06 or r²SCAN, met a state well under its own lowest Al_Hf–H_i(+1), at this charge or another, in which the host had rearranged further or another defect had formed. That state wasn't taken as a start.", "In r²SCAN the level lies outside the gap, so one of the two charges would give up its carrier to a band.", "With no defect, this host traps two holes in HSE06 as an O–O bond, and this level is little deeper than that, if at all. "]}, "run_times": ["HSE06 relaxation and search for lower electronic states in our DFT code, 3 runs (145 atoms): 34 to 42 s each on one H200.", "HSE06 in our DFT code: both charges' relaxations, the points of both curves, and the searches for lower electronic states (145 atoms): 246 s on one H200.", "HSE06 relaxation of the perfect supercell, and band edges in the primitive cell, in our DFT code (144 atoms): 19 s on one H200.", "HSE06 electron–phonon couplings with the band edges in our DFT code (145 atoms): 119 s on one H200.", "DD-r²SCAN in our DFT code: both charges' relaxations, the points of both curves, and the searches for lower electronic states (145 atoms): 309 s on one H200.", "DD-r²SCAN relaxation of the perfect supercell, and band edges in the primitive cell, in our DFT code (144 atoms): 17 s on one H200.", "HISS in our DFT code: both charges' relaxations, the points of both curves, and the searches for lower electronic states (145 atoms): 345 s on one H200.", "HISS relaxation of the perfect supercell, and band edges in the primitive cell, in our DFT code (144 atoms): 49 s on one H200.", "r²SCAN in our DFT code: both charges' relaxations, the points of both curves, and the searches for lower electronic states (145 atoms): 681 s on 32 vCPUs (AMD EPYC).", "r²SCAN relaxation of the perfect supercell, and band edges in the primitive cell, in our DFT code (144 atoms): 20 s on 32 vCPUs (AMD EPYC)."]}